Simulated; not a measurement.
{"subject": "A step of wet etching: the Ge–H bond of GeH₂(GeH₃)–H, attacked in water by HF₂⁻, with 3 further water molecules", "context": "The cluster is a free molecule that stands for one site of germanium, with no lattice to hold it. The etchant is met in buffered and dilute HF. Clusters and etchants are crossed systematically, so this needn't be a workable etch, and one step's rate isn't a film's etch rate.", "cluster_smiles": "[GeH3][GeH2:1][H:2]", "etchant_smiles": "[F-:3].F", "numbered_atoms": "1 is the centre, 2 leaves it, and 3 or an atom like it attacks. Protons on N, O, S and halogens are free to move, so the names are of the starting forms.", "total_charge": -1, "method": {"search": "A learned potential (OrbMol-v2), with a correction for the solvent that we fitted to DFT, searched at random for the complexes, intermediates and saddles, with protons passing directly or by way of the other molecules. It kept only paths on which the named etchant breaks the named bond, though a water may bind the centre too, and which leave the cluster's other bonds whole. So an attack by another of the molecules, on another bond or on a capping group may be faster. Most of that search ran on a quicker network that we taught to copy the potential, which then refined the lowest. All structures are closed shells, so no path by way of radicals, or of the solid's own electrons and holes, was searched.", "structures_and_vibrations": "B3LYP-D4 in PySCF, in a C-PCM continuum of water with SMD's radii (but at least 2 Å for metals), then converged the lowest candidates, followed each saddle downhill to both its ends by relaxations in short steps, and gave the vibrations, by differences of its forces. Its basis is def2-SVP on H to F, and def2-TZVP on heavier atoms without the main groups' f functions, with diffuse functions on N, chalcogens and halogens. Every structure, vibration and energy here is from DFT or beyond. ", "energies": "Final energies are single points by PySCF, in the def2-TZVPD basis with density fitting, in SMD's continuum of water at 25 °C, with SMD18's radii for Br and I and at least 2 Å for each metal. Elements past Kr have def2's scalar-relativistic core potentials, and there is no other relativity, no spin–orbit coupling and no counterpoise correction. The second continuum is C-PCM, with 1.2 times the van der Waals radii (1.32 Å for H, and at least 2.4 Å for metals) and no surface tensions. The values in a vacuum are on the same structures. There most ions with two or more negative charges don't bind their last electrons, which only the basis holds in. CCSD(T) is a composite estimate of its basis limit in a vacuum, with ωB97M-V's solvation energy added: Hartree–Fock in quadruple zeta, MP2's correlation extrapolated from triple and quadruple zeta (both by PySCF), and Psi4's DLPNO-CCSD(T) less its local MP2 in triple zeta, with its normal cut-offs, but for a tight one on pairs and looser ones on triples. The bases are jun-cc-pV(n+d)Z for H, B to F and Al to Cl, cc-pwCVnZ for the d block, and aug-cc-pwCVnZ less its highest diffuse shell for the heavier p block, with core potentials from Cu on. The d block's outer cores and the heavier p block's d shells are correlated, and other cores are frozen. On 14 small reactions of ours, the local approximation was 0.014 eV (0.6% of their mean size) from canonical CCSD(T) on average, and at most 0.04 eV (3%), and bound every complex a little too weakly.", "charges_and_bond_orders": "Charges, Wiberg's bond orders (both in intrinsic atomic orbitals) and frontier levels are ωB97M-V's in SMD. Atoms are numbered by their lines in that point's own structure, and angles are in degrees.", "free_energies": "A free energy adds to each method's energy the zero-point and thermal terms of a rigid rotor and harmonic oscillator, with Grimme's free-rotor entropy for soft modes, at 1 mol/L. Each state is the lowest arrangement that was found for it, with no symmetry number or entropy of conformers, so values are for one bond. Changes of conformer and of hydrogen bonds, the moves of protons away from an intermediate's centre or within the reactants' and products' complexes, and a metal's uptake of water are all taken to be fast.", "barriers_and_rates": "The barrier is the largest rise in free energy along the path, from the separate reactants, their complex, or any intermediate that is reached before that rise's top. B3LYP-D4, with estimated thermal terms, judges which minima off the path are so reached. But where such a minimum seemed deep enough to raise the barrier, and its way in lay within about 30 kJ/mol of that top, ωB97M-V at 25 °C settles it for all methods. Every method's barrier is along the path that is lowest by ωB97M-V, which needn't be its own lowest. Rates are Eyring's, with no tunnelling or recrossing. The continuum is that of pure water at 25 °C at every temperature, which is a rough stand-in for a hot or concentrated bath, and its own entropy is counted in the energy. Bringing molecules together costs a gas's entropy here, so a barrier from the separate reactants probably grows too fast with temperature, by roughly 15 kJ/mol in 100 K, and these rates give no reliable activation energy."}, "known_errors": "These calculations missed their check against measurements, in every method. On 31 measured rates of molecules in water, ωB97M-V's barriers are 13 kJ/mol (17%) off on average, which is over a hundredfold in rate. It orders 49 of 53 clearly different pairs of molecules' rates rightly, but its differences are about as far off as the measured ones are large. Against 19 etch rates of Si, Ge and their compounds, each taken as one site's barrier, it's 27 kJ/mol (30%) off, and orders only 16 of 21 clear pairs rightly, so it doesn't predict selectivities. Its 22 activation energies are 30 kJ/mol (51%) too low on average. No molecule tested an oxidation, fluoride's attack on Si, or any bond of Si or Ge but Si–O, and nothing tested HfO₂, ZrO₂, a low-k film or any III–V compound but AlN. For bonds of Ge, ωB97M-V rightly makes SiGe slower than Si in TMAH, but with a barrier 40 kJ/mol (46%) too high. That of Ge in H₂O₂ is 57 (83%) too high, which wrongly makes it slower than Si there, though it really etches far faster. In our own tests, three new searches in place of the one, with an earlier and less thorough way of following them up, moved 102 barriers by 4 kJ/mol (6%) on average, 13 of them by over 10, and by at most 26. Converging and vibrating the structures again in a triple-zeta basis on every atom moved 21 smaller cases' barriers by 1.2 kJ/mol (1.4%) on average, and by at most 4. The forces leave out the grid's response. Adding it, on a finer grid, moved 34 structures' free energies by 0.3 kJ/mol on average (0.4% of a typical barrier), and by at most 3.", "separate_reactants": {"about": "The zero of every level is the cluster alone at 1 mol/L, and the etchant together with its waters at 1 mol/L, each in the continuum. The etchant's waters are arranged as in a further search, for forms with fewer hydrogen bonds, whose softer vibrations lower the free energy. ", "cluster": {"centre": "Ge2", "centre's_charge": 0.27, "centre's_neighbours": [{"atoms": "Ge2–H6", "group": "H, which leaves", "length_ang": 1.543, "bond_order": 0.97, "charge": -0.09}, {"atoms": "Ge2–Ge1", "group": "GeH₃", "length_ang": 2.433, "bond_order": 1.0, "charge": 0.27, "angle_from_the_leaving_atom": 111}, {"atoms": "Ge2–H7", "group": "H", "length_ang": 1.543, "bond_order": 0.97, "charge": -0.09, "angle_from_the_leaving_atom": 108}, {"atoms": "Ge2–H8", "group": "H", "length_ang": 1.543, "bond_order": 0.97, "charge": -0.09, "angle_from_the_leaving_atom": 108}], "highest_filled_eV": -9.832, "lowest_empty_eV": 1.434}, "etchant_with_its_waters": {"molecules": "HF₂⁻ + 3 H₂O", "highest_filled_eV": -11.33, "imaginary_modes_counted_as_real_per_cm": ["52i"]}}, "mechanism": "direct: no adduct of the new group was found to lie on the path", "lowest_path_found": [{"point": "the reactants' complex", "molecules": "Ge₂H₆ + HF₂⁻ + 3 H₂O", "free_energy_at_25_C_kJ_per_mol": {"ωB97M-V": 39.4, "PBE0-D3(BJ)": 36.1, "r²SCAN-D4": 35.7, "LC-ωPBE-D3(BJ)": 39.2, "ωB97M-V in C-PCM": 44.4}, "energy_without_thermal_terms_by_ωB97M-V_kJ_per_mol": -21.5, "centre": "Ge2", "centre's_charge": 0.26, "centre's_neighbours": [{"atoms": "Ge2–H3", "group": "H, which leaves", "length_ang": 1.543, "bond_order": 0.97, "charge": -0.08}, {"atoms": "Ge2–Ge1", "group": "GeH₃", "length_ang": 2.434, "bond_order": 1.0, "charge": 0.26, "angle_from_the_leaving_atom": 111}, {"atoms": "Ge2–H12", "group": "H", "length_ang": 1.544, "bond_order": 0.97, "charge": -0.09, "angle_from_the_leaving_atom": 108}, {"atoms": "Ge2–H13", "group": "H", "length_ang": 1.543, "bond_order": 0.97, "charge": -0.09, "angle_from_the_leaving_atom": 108}]}, {"point": "saddle 1", "what": "Between the two ends of its descents, Ge2–F4 forms, Ge2–H3 breaks and H14 moves from F5 to H3.", "unstable_mode_per_cm": "548i", "that_mode_mostly_changes": ["F5–H14", "H3–H14", "Ge2–H3"], "free_energy_at_25_C_kJ_per_mol": {"ωB97M-V": 142.1, "PBE0-D3(BJ)": 137.4, "r²SCAN-D4": 126.2, "LC-ωPBE-D3(BJ)": 148.3, "ωB97M-V in C-PCM": 142.0}, "energy_without_thermal_terms_by_ωB97M-V_kJ_per_mol": 81.5, "centre": "Ge2", "centre's_charge": 0.58, "centre's_neighbours": [{"atoms": "Ge2–H3", "group": "H₂, which leaves", "length_ang": 1.944, "bond_order": 0.33, "charge": -0.25}, {"atoms": "Ge2–Ge1", "group": "GeH₃", "length_ang": 2.429, "bond_order": 0.98, "charge": 0.27, "angle_from_the_leaving_atom": 87}, {"atoms": "Ge2–F4", "group": "F", "length_ang": 1.974, "bond_order": 0.37, "charge": -0.66, "hydrogen_bonds_accepted": 1, "angle_from_the_leaving_atom": 176}, {"atoms": "Ge2–H12", "group": "H", "length_ang": 1.536, "bond_order": 0.94, "charge": -0.09, "angle_from_the_leaving_atom": 84}, {"atoms": "Ge2–H13", "group": "H", "length_ang": 1.533, "bond_order": 0.94, "charge": -0.09, "angle_from_the_leaving_atom": 89}], "other_changing_bonds": [{"atoms": "H3–H14", "length_ang": 0.977, "bond_order": 0.47}, {"atoms": "F5–H14", "length_ang": 1.199, "bond_order": 0.35}]}, {"point": "the products' complex", "molecules": "Ge₂H₅F₂⁻ + H₂ + 3 H₂O", "free_energy_at_25_C_kJ_per_mol": {"ωB97M-V": 27.4, "PBE0-D3(BJ)": 43.3, "r²SCAN-D4": 26.0, "LC-ωPBE-D3(BJ)": 38.8, "ωB97M-V in C-PCM": 24.1}, "energy_without_thermal_terms_by_ωB97M-V_kJ_per_mol": -22.8, "centre": "Ge2", "centre's_charge": 0.75, "centre's_neighbours": [{"atoms": "Ge2–H3", "group": "H₂, which leaves", "length_ang": 4.657, "bond_order": 0, "charge": 0.0}, {"atoms": "Ge2–Ge1", "group": "GeH₃", "length_ang": 2.433, "bond_order": 0.97, "charge": 0.24}, {"atoms": "Ge2–F4", "group": "F", "length_ang": 2.027, "bond_order": 0.34, "charge": -0.68, "hydrogen_bonds_accepted": 1}, {"atoms": "Ge2–F5", "group": "F", "length_ang": 1.997, "bond_order": 0.36, "charge": -0.68, "hydrogen_bonds_accepted": 1}, {"atoms": "Ge2–H12", "group": "H", "length_ang": 1.535, "bond_order": 0.93, "charge": -0.12}, {"atoms": "Ge2–H13", "group": "H", "length_ang": 1.538, "bond_order": 0.94, "charge": -0.11}]}], "barrier": {"at_25_C_kJ_per_mol": {"ωB97M-V": 142.1, "PBE0-D3(BJ)": 137.4, "r²SCAN-D4": 126.2, "LC-ωPBE-D3(BJ)": 148.3, "ωB97M-V in C-PCM": 142.0}, "range_over_the_methods_kJ_per_mol": 22.1, "that_range_as_percent_of_ωB97M-V's_barrier": 16, "by_ωB97M-V_it_runs": "from the separate reactants to saddle 1", "its_parts_by_ωB97M-V_kJ_per_mol": {"energy_in_a_vacuum": 70.8, "the_continuum": 10.7, "zero_point_energy": 4.1, "thermal_enthalpy": -3.5, "minus_T_times_entropy": 60.1}, "the_same_rise_by_the_structures'_B3LYP-D4_kJ_per_mol": 141.8}, "rates": [{"celsius": 25, "barrier_by_ωB97M-V_kJ_per_mol": 142.1, "log10_of_the_rate_per_second_with_1_mol_per_L_of_etchant": {"ωB97M-V": -12.1, "PBE0-D3(BJ)": -11.3, "r²SCAN-D4": -9.3, "LC-ωPBE-D3(BJ)": -13.2, "ωB97M-V in C-PCM": -12.1}, "log10_of_the_dilute_rate_constant_from_the_separate_reactants_by_ωB97M-V_L_per_mol_s": -12.1}, {"celsius": 80, "barrier_by_ωB97M-V_kJ_per_mol": 152.9, "log10_of_the_rate_per_second_with_1_mol_per_L_of_etchant": {"ωB97M-V": -9.7, "PBE0-D3(BJ)": -9.0, "r²SCAN-D4": -7.4, "LC-ωPBE-D3(BJ)": -10.7, "ωB97M-V in C-PCM": -9.7}}], "net_reaction": {"about": "That bond's reaction with the neutral reagent, between separate molecules in the continuum with no explicit water, each at 1 mol/L but for water, which is pure. Against eight measured equilibria, ωB97M-V's net reactions are 28 kJ/mol (109%) too favourable for the four in which HF replaces a borate's OH, and 6 (47%) off on average for the rest. Against the NBS tables (Wagman et al., J. Phys. Chem. Ref. Data 11, Suppl. 2, 1982), ωB97M-V in SMD hydrates a lone HF 14 kJ/mol (43%) too weakly, and a water 4 kJ/mol (16%) too strongly, which by itself makes the side with HF too high.", "smiles": "F + [GeH3][GeH3] >> [F][GeH2][GeH3] + [H][H]", "free_energy_at_25_C_kJ_per_mol": {"ωB97M-V": -30.1, "PBE0-D3(BJ)": -21.7, "r²SCAN-D4": -34.0, "LC-ωPBE-D3(BJ)": -25.3, "CCSD(T)": -22.3, "ωB97M-V in C-PCM": -27.6}, "energy_without_thermal_terms_by_ωB97M-V_kJ_per_mol": -24.3}, "starts_in_the_search": 10659, "series": ["Ge–H, with H or GeH₃ on the centre, in which what changes is the number of GeH₃ groups on the centre", "Ge(GeH₃)–H, with H or OH on the centre, in which what changes is the number of OH groups on the centre", "Ge(GeH₃)–H, with H or F on the centre, in which what changes is the number of F groups on the centre", "GeH₂(GeH₃)–H with each etchant"], "structures_ang": {"the separate cluster": ["Ge -0.333 -0.964 0.664", "Ge 0.333 0.964 -0.664", "H 0.904 -1.778 1.098", "H -1.261 -1.890 -0.148", "H -1.086 -0.516 1.933", "H -0.903 1.782 -1.091", "H 1.267 1.886 0.146", "H 1.079 0.516 -1.937"], "the reactants' complex": ["Ge 0.826 -0.433 1.894", "Ge -0.561 1.517 2.338", "H -0.554 1.867 3.841", "F 1.854 -1.738 -2.391", "F 1.767 0.539 -2.565", "O -0.442 -2.741 -1.291", "O -1.962 -0.458 -0.708", "O -0.375 1.641 -1.488", "H 0.037 -1.732 2.156", "H 1.317 -0.442 0.436", "H 2.061 -0.427 2.820", "H -0.040 2.743 1.556", "H -2.022 1.266 1.911", "H 1.816 -0.627 -2.475", "H -0.973 -1.944 -1.064", "H 0.386 -2.384 -1.677", "H -1.395 0.316 -0.951", "H -2.112 -0.361 0.245", "H 0.451 1.247 -1.870", "H -0.079 2.150 -0.717"], "saddle 1": ["Ge -1.698 0.131 -1.081", "Ge 0.424 -1.009 -1.387", "H -0.450 -2.602 -0.696", "F 1.358 0.538 -2.182", "F -0.636 -2.808 1.462", "O 0.178 1.654 1.790", "O 0.726 -0.895 2.823", "O 1.607 2.473 -0.403", "H -1.584 1.627 -1.437", "H -2.166 -0.005 0.381", "H -2.756 -0.520 -1.995", "H 0.671 -1.875 -2.632", "H 1.448 -1.125 -0.252", "H -0.522 -2.679 0.275", "H 0.668 1.944 0.980", "H -0.757 1.681 1.538", "H 0.529 -0.029 2.403", "H 0.221 -1.561 2.305", "H 1.219 3.276 -0.783", "H 1.520 1.785 -1.110"], "the products' complex": ["Ge 0.753 -0.945 2.004", "Ge -0.823 -1.555 0.253", "H -1.097 1.661 -3.104", "F -2.245 -0.404 1.126", "F 0.566 -2.641 -0.684", "O 2.044 -0.646 -1.805", "O -1.406 2.022 0.512", "O 1.178 1.679 -0.431", "H 0.640 -1.951 3.172", "H 2.209 -0.976 1.497", "H 0.459 0.459 2.570", "H -1.016 -0.733 -1.028", "H -1.714 -2.795 0.434", "H -1.013 1.117 -2.578", "H 1.551 -1.408 -1.428", "H 1.696 0.134 -1.322", "H -1.785 1.136 0.750", "H -1.970 2.353 -0.203", "H 0.250 1.772 -0.104", "H 1.723 1.721 0.369"]}, "run_times": ["search by a learned potential (OrbMol-v2) plus a model of solvation, 2 runs (12 to 20 atoms): 333 to 744 s each on 16 vCPUs (AMD EPYC, Intel Xeon).", "convergence of saddles, with the descents to their ends, by B3LYP-D4 in C-PCM water, in PySCF (20 atoms): 419 s on 8 vCPUs (Intel Xeon).", "relaxation of the lowest candidates by B3LYP-D4 in C-PCM water, in PySCF, 2 runs (20 atoms): 223 to 299 s each on 8 vCPUs (Intel Xeon).", "vibrations by B3LYP-D4 in C-PCM water, in PySCF, 3 runs (20 atoms): 285 to 376 s each on 16 vCPUs (AMD EPYC, Intel Xeon).", "search by a learned potential (OrbMol-v2) plus a model of solvation, 4 runs (2 to 8 atoms): 11 to 151 s each on 4 vCPUs (AMD EPYC).", "relaxation of the lowest candidates by B3LYP-D4 in C-PCM water, in PySCF, 5 runs (2 to 12 atoms): 12 to 105 s each on 4 vCPUs (AMD EPYC).", "vibrations by B3LYP-D4 in C-PCM water, in PySCF, 5 runs (2 to 12 atoms): 4 to 189 s each on 4 vCPUs (AMD EPYC).", "def2-TZVPD single points in PySCF, in four functionals in SMD water, and in ωB97M-V also in C-PCM and a vacuum, 8 runs (2 to 20 atoms): 5 to 440 s each on 4 vCPUs (AMD EPYC, Intel Xeon)."]}